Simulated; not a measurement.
{"formula": "ZnO", "space_group": "Fm-3m", "property": "lattice thermal conductivity", "of": {"temperature_K": 300}, "method": {"name": "the phonons' Boltzmann equation with three-phonon, four-phonon and isotope scattering, and wave-like tunnelling between branches, on forces from r²SCAN", "program": "The DFT code, phono3py 4.13 and FourPhonon 1.3, with our own scripts for the force constants", "known_error": "In our test of r²SCAN near 300 K on 7 crystals with such strongly damped phonons, it was typically a factor of 1.4 from the measured value, and mostly too low."}, "notes": ["The conductivity is a mean over directions, for the perfect lattice as it is at 0 K, whether or not that survives to this temperature.", "The force constants were fitted to the forces in 72 randomly displaced supercells, with Born charges found by perturbation theory with r²SCAN.", "The strongest bonds set the cubic forces' share, which says little of a loosely held atom.", "The carriers' medians are weighted by the heat that each mode carries, and that of the free path needn't be the product of the other two. These medians follow whichever modes still carry the heat, so more scattering can raise them.", "Branches are counted from the lowest at each wavevector.", "The phonons' mesh has 9,261 wavevectors, and a listed mode's share of the heat is that of all its equivalent wavevectors together. The modes nearest Γ also stand for the longer waves that the mesh misses, so their shares, and those of the lowest frequencies, depend on the mesh. The four-phonon rates are sampled at random, so the lifetime and share of a mode that is scattered mostly that way can be far off.", "Tunnelling between branches is in the conductivity, and is left out of the shares of the heat and of the medians.", "The grains' walls are taken to scatter every phonon.", "Wavevectors q are in the reciprocal axes of the conventional cell.", "The remaining notes are on the crystal's structure and ground state.", "A real form can lie above another if it is made at high pressure or temperature. DFT can also misrank two forms, as r²SCAN puts rutile above anatase, and hcp Co above bcc.", "The gap of an oxide of Zn, Cd, In or tetravalent Sn in r²SCAN is often half the real one."], "caution": "Some of these results are doubtful; see the notes after them.", "structure": {"cell": {"a": 4.267}, "sites": [["Zn", "4a", 0, 0, 0], ["O", "4b", 0.5, 0.5, 0.5]], "relaxed_in": "r²SCAN", "starting_structure": "a calculated one from the Materials Project"}, "values": {"conductivity_W_per_m_K": 10, "isotopically_pure_conductivity_W_per_m_K": 10, "conductivity_in_100_nm_grains_W_per_m_K": 6.3, "frequency_below_which_heat_is_carried_in_100_nm_grains_cm-1": {"50%": 140, "90%": 308}, "percent_of_heat_by_the_lowest_three_branches_in_100_nm_grains": 79, "lattice_thermal_diffusivity_mm2_per_s": 2.8, "isochoric_heat_capacity_MJ_per_m3_K": 3.65, "heat_carriers": {"median_free_path_nm": 31, "median_speed_km_per_s": 3.5, "median_lifetime_ps": 7.9, "percent_of_heat_capacity_that_carries_half_the_heat": 0.53}, "frequency_below_which_heat_is_carried_cm-1": {"50%": 74, "90%": 269}, "percent_of_heat_by_frequency_cm-1": {"0 to 50": 36, "50 to 100": 22, "100 to 150": 13, "150 to 200": 10, "200 to 250": 6, "250 to 300": 5, "300 to 350": 5, "over 350": 2}, "percent_of_heat_by_branch": {"1": 15, "2": 37, "3": 35, "4": 6, "5": 6, "6": 1}, "modes_that_carry_the_most_heat": [{"branch": 3, "at": "q = (1/21, 1/21, 1/21)", "equivalent_wavevectors": 8, "frequency_cm-1": 44, "speed_km_per_s": 6.7, "lifetime_ps": 84, "percent_of_heat": 12.7}, {"branch": 2, "at": "q = (2/21, 2/21, 0)", "equivalent_wavevectors": 12, "frequency_cm-1": 38, "speed_km_per_s": 3.5, "lifetime_ps": 120, "percent_of_heat": 6.1}, {"branch": 1, "at": "q = (2/21, 0, 0)", "equivalent_wavevectors": 6, "frequency_cm-1": 27, "speed_km_per_s": 3.5, "lifetime_ps": 190, "percent_of_heat": 5.8}, {"branch": 2, "at": "q = (2/21, 0, 0)", "equivalent_wavevectors": 6, "frequency_cm-1": 27, "speed_km_per_s": 3.5, "lifetime_ps": 190, "percent_of_heat": 5.8}, {"branch": 2, "at": "q = (4/21, 2/21, 0)", "equivalent_wavevectors": 24, "frequency_cm-1": 59, "speed_km_per_s": 3.2, "lifetime_ps": 51, "percent_of_heat": 3.4}, {"branch": 3, "at": "q = (2/21, 2/21, 0)", "equivalent_wavevectors": 12, "frequency_cm-1": 69, "speed_km_per_s": 6.3, "lifetime_ps": 16, "percent_of_heat": 2.6}, {"branch": 3, "at": "q = (1/7, 1/21, 1/21)", "equivalent_wavevectors": 24, "frequency_cm-1": 79, "speed_km_per_s": 6.2, "lifetime_ps": 7.5, "percent_of_heat": 2.1}, {"branch": 2, "at": "q = (1/7, 1/21, 1/21)", "equivalent_wavevectors": 24, "frequency_cm-1": 42, "speed_km_per_s": 3.3, "lifetime_ps": 25, "percent_of_heat": 1.9}], "heat_capacity_weighted_anharmonic_linewidth_percent_of_frequency": 6.2, "cubic_forces_at_classical_thermal_displacements_percent_of_harmonic": 18, "four_phonon_percent_of_heat_carrying_phonons_scattering": 19, "tunnelling_percent_of_conductivity": 4}, "measured": ["Measured on ZnO (wurtzite, P63mc): thermal conductivity 0.54 W/(cm K) (approximate value).", "Measured on ZnO (wurtzite, P63mc): thermal conductivity 0.54 W/(cm K) (300 K).", "Measured on ZnO (P63mc): thermal conductivity 60 W/(m K) (300 K)."], "ground_state": {"method": "r²SCAN", "program": "dft", "energy_above_hull_meV_per_atom": 103, "magnetic_order": "none"}, "notes_on_the_results": {"notes": ["The conductivity would be 26% higher without four-phonon scattering, and 1% lower in the relaxation-time approximation.", "Our own correction for the longest sound waves, which phono3py's mesh samples poorly, gives 12% of the conductivity.", "Tunnelling isn't calculated again for the mean values without four-phonon scattering, with one isotope of each element and in grains, but is held at 0.41 W/(m K).", "By the fitted force constants, the lowest optical mode at Γ is 241 cm⁻¹, with 80% of its kinetic energy on O and 20% on Zn; and the lowest mode of the waves that double the cell, at L, is 134 cm⁻¹, moving the atoms mostly across the wavevector, with 100% of its kinetic energy on Zn.", "At 300 K its phonons are strongly damped. Heat then also shifts their frequencies, which is left out, and can change the value by a third or more.", "A separate calculation of its harmonic spectrum, by frozen waves, found no imaginary mode at its own wavevectors.", "The remaining notes are on the crystal's structure and ground state.", "The crystal lies 103 meV per atom above another structure of this formula, a measured one (COD 2300450) in space group P6_3mc."]}, "run_times": {"this_property": ["Drawing of randomly displaced supercells: 1 s on 4 vCPUs (AMD EPYC).", "r²SCAN single point, 70 runs: from 8 s (16 atoms, 36 k-points) to 28 s (28 atoms, 32 k-points) on 4 vCPUs (AMD EPYC), summing to 17 min.", "r²SCAN single point, 6 runs: from 9 s (32 atoms, 32 k-points) to 13 s (30 atoms, 60 k-points) on 16 vCPUs (AMD EPYC), summing to 65 s.", "r²SCAN DFPT permittivity and Born charges with their ground state (2 atoms, 432 k-points, further k-points of its own for the field's response): 5 s on 4 vCPUs (AMD EPYC).", "phono3py and FourPhonon, phonon Boltzmann transport with three-phonon scattering and randomly sampled four-phonon processes, after a fit of force constants to given forces (2 atoms, 9,261 three-phonon q-points): 1.9 min on 16 vCPUs (AMD EPYC).", "Together these used 1.9 vCPU-hours."]}}